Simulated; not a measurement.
{"step": "C2H2* → 2 CH*", "covered_by": "CH*, 8 in the cell, or 7.8 a nm²", "face": "Ir(111)", "about": "Part of a network of reactions for the thermal atomic layer deposition of Ir on itself. The slab was cut from the crystal at rev-vdW-DF2's lattice (a = 3.859 Å), and is 11.1 Å thick, with its lowest 67% of atoms held. In rev-vdW-DF2's tests of this slab with Cl, CO and an adatom, a finer k-mesh than the energies' moved an energy of adsorption by up to 0.02 eV (1.0%), a wider cell (where the site was the same) by 0.05 eV (2.3%), and more held layers by 0.06 eV (2.9%), where the percentages are of those energies' mean size.", "method": "Plane-wave PAW DFT in our DFT code. rev-vdW-DF2 made the structures and vibrations, from starts that learned potentials proposed, and r²SCAN+rVV10, optB88-vdW and RPBE are single points on those structures. optB88-vdW is close kin to rev-vdW-DF2, so their agreement shows little. RPBE has no dispersion, so it binds large fragments too weakly, to the slab and to each other. A star marks what is adsorbed. Energies are electronic, with no zero-point energy unless they say so. PET-MAD ran with D3 dispersion. The slab is Ir96, with its lowest 64 atoms held, in a cell of 1.03 nm² by 27.5 Å, with a dipole correction. Its k-mesh is 2×2 shifted for structures and 3×3 shifted for energies, which are extrapolated from a Gaussian smearing of 0.2 eV. Each energy had a search for lower electronic states. rev-vdW-DF2's also tested for a magnet, and the other methods have spin only where it found one. In a bond or a structure the slab's atoms are marked (s) and the layer's (l), and z is from the slab's highest atom under the layer alone. Atoms count as bonded within 1.22 times the sum of their covalent radii plus 0.1 Å, and hollows of different stacking aren't told apart. Wavenumbers are with the slab held still, so by the reduced mass the stretch of a bond to one of its atoms is too low, by up to about half where that atom is much the lighter. The layer is held still too, so the stretch of a heavy atom's bond to one of its light atoms can be several times too low. The layer's copies are spectators, and whatever the equation names is added to them. Every structure has that same count, which stay whole on the slab but are arranged anew, and its energy is taken against the layer alone, as its own search arranged it, which needn't be the lowest way. What is added can squeeze the spectators into the rest of a small cell, which can cost more than on a wide face at this coverage. Only a metal atom that is added, bare or in a complex, may bond to spectators, and not if one of its ligands is their like. Any other bond to one counts as another species, and so as another step. Whether such a layer would form, or last at a process's temperature, isn't tested here. Each reactant and product is at its lowest found, in a cell of its own with the whole layer.", "the_layer_alone_in_rev-vdW-DF2": {"copies_by_their_bonds": {"C to 3 Ir": 8}}, "search": "The learned potential PET-MAD began 18 scans and 40 guesses with the bonds half made, tried tops in 96 further arrangements of the spectators, and refined the lowest. DFT tried 3 of its lowest paths, and a lower one may exist. Moves between sites, of the spectators too, are taken to be faster than the step.", "known_errors": ["Against 15 barriers of small molecules on Ru, Rh, Ir and NiAl, derived from measurements (three are those of functionals that match molecular beams, one of them RPBE), the mean absolute error was 0.41 eV (46% of the mean size) in rev-vdW-DF2, 0.50 (55%) in r²SCAN+rVV10, 0.35 (39%) in optB88-vdW and 0.16 (18%) in RPBE. On average rev-vdW-DF2 put the 7 from the gas 0.56 eV (77%) too low, the 5 splittings on the surface 0.29 eV (31%) too low and the 3 recombinations 0.28 eV (22%) too high. In rev-vdW-DF2, 29 differences between them of over 0.2 eV (0.87 on average) were 58% off, and 86% had the right sign. So rev-vdW-DF2 missed our pass mark (0.2 eV and 25%, with differences under 50% off and 85% right in sign). RPBE met it. Trends between faces are barely tested. No measured case had a halogen, a precursor or a large ligand, or was on Mo or a silicide.", "That check is of clean faces. Among spectators only two values were checked, water's binding among O on Ru and CO's barrier to burning among O on Rh (with 0.44 of a layer, against the measured 0.5), and the mean absolute error was 0.18 eV (20% of the mean size) in rev-vdW-DF2, 0.33 (37%) in r²SCAN+rVV10, 0.18 (21%) in optB88-vdW and 0.27 (30%) in RPBE. These are too few for a pass.", "A lower arrangement may exist. A fragment that is no step's reactant has seldom had such a start.", "Of 161 random states and tops on covered faces, a search twice as long from another seed found one lower by over 0.1 eV for 29 (18%), by 1.12 eV at most, and only a higher one for 25. It found one for 1 of the 2 that had none.", "In 14 random cases with no spin in the narrower cells, VASP's r²SCAN+rVV10 gave the saddles' heights over their two ends within 0.008 eV of this program's on average (1.0% of their mean size), and 0.04 eV at worst."], "outcome": "The top is a saddle that was converged on DFT's forces, with a negative curvature along its mode. DFT relaxations from its two sides gave the structures before and after it. Those could stop at 0.05 eV/Å, so either may be a shelf and no true minimum. The C–C distance is already 2.10 Å in the minimum before this saddle, which is past what counts as a bond. DFT also followed that first stretch, and its top lies 0.18 eV lower in rev-vdW-DF2.", "top_above_the_reactants_eV": {"covered": {"rev-vdW-DF2": 1.2, "r²SCAN+rVV10": 1.2, "optB88-vdW": 1.28, "RPBE": 1.25, "range": "0.08 eV, 6% of their mean size (0.08 eV without RPBE)"}, "clean": {"rev-vdW-DF2": 0.63, "r²SCAN+rVV10": 0.61, "optB88-vdW": 0.67, "RPBE": 0.66}}, "top_above_the_free_molecule_eV": {"covered": {"rev-vdW-DF2": -1.09, "r²SCAN+rVV10": -1.36, "optB88-vdW": -0.82, "RPBE": -0.16, "range": "1.20 eV, 140% of their mean size (0.54 eV without RPBE)", "signs": "agree"}, "clean": {"rev-vdW-DF2": -2.43, "r²SCAN+rVV10": -2.77, "optB88-vdW": -2.22, "RPBE": -1.65}}, "top_above_the_products_eV": {"covered": {"rev-vdW-DF2": 1.32, "r²SCAN+rVV10": 1.37, "optB88-vdW": 1.31, "RPBE": 1.34, "range": "0.06 eV, 4% of their mean size (0.06 eV without RPBE)"}, "clean": {"rev-vdW-DF2": 1.26, "r²SCAN+rVV10": 1.31, "optB88-vdW": 1.23, "RPBE": 1.23}}, "reaction_energy_eV": {"covered": {"rev-vdW-DF2": -0.13, "r²SCAN+rVV10": -0.17, "optB88-vdW": -0.04, "RPBE": -0.08, "range": "0.13 eV, 124% of their mean size (0.13 eV without RPBE)", "signs": "agree"}, "clean": {"rev-vdW-DF2": -0.63, "r²SCAN+rVV10": -0.71, "optB88-vdW": -0.56, "RPBE": -0.58}}, "rise_of_the_top_from_the_clean_face_eV": {"rev-vdW-DF2": 1.34, "r²SCAN+rVV10": 1.41, "optB88-vdW": 1.4, "RPBE": 1.5, "range": "0.16 eV, 11% of their mean size (0.07 eV without RPBE)", "signs": "agree"}, "rates": {"about": "By transition-state theory, at kT/h over the highest in free energy of the top and the two sides, with no tunnelling, diffusion or count of equivalent paths. Where two fragments meet, a constant is per site, and is to be multiplied by both coverages. The adsorbate's atoms vibrate harmonically on a rigid slab, with imaginary modes and those under 50 cm⁻¹ raised to that, which understates the entropy of what is loosely bound. They leave out the layer's own vibrations and the entropy of its arrangements.", "°C": [200, 300, 400], "forward": {"rev-vdW-DF2_zero_point_change_to_the_top_eV": -0.07, "rev-vdW-DF2_prefactor_over_the_top_at_300_°C_per_s": "5.9e+12", "log10_rate_constant_per_s": {"rev-vdW-DF2": [0.7, 2.9, 4.4], "r²SCAN+rVV10": [0.7, 2.8, 4.4], "optB88-vdW": [-0.1, 2.1, 3.8], "RPBE": [0.1, 2.4, 3.9], "range": [0.8, 0.8, 0.6], "range_without_RPBE": [0.8, 0.8, 0.6]}}, "backward": {"rev-vdW-DF2_zero_point_change_to_the_top_eV": -0.03, "rev-vdW-DF2_prefactor_over_the_top_at_300_°C_per_s": "8.5e+12", "log10_rate_constant_per_s": {"rev-vdW-DF2": [-0.9, 1.5, 3.3], "r²SCAN+rVV10": [-1.4, 1.1, 2.9], "optB88-vdW": [-0.8, 1.6, 3.3], "RPBE": [-1.1, 1.4, 3.2], "range": [0.6, 0.5, 0.4], "range_without_RPBE": [0.6, 0.5, 0.4]}}, "from_the_gas": {"about": "Of an ideal gas that is trapped at every collision, and then either leaves or takes this step, on 15 sites a nm². It assumes a free way to where the path begins, which may be a ready hole in the layer, so the real chance may be orders of magnitude lower.", "collisions_per_site_and_s_at_10_Pa": [16000.0, 14000.0, 13000.0], "log10_chance_per_collision_if_the_way_in_is_free": {"rev-vdW-DF2": [0.0, 0.0, 0.0], "r²SCAN+rVV10": [0.0, 0.0, 0.0], "optB88-vdW": [0.0, 0.0, 0.0], "RPBE": [-3.0, -3.3, -3.4], "range": [3.0, 3.3, 3.4], "range_without_RPBE": [0.0, 0.0, 0.0]}}}, "in_rev-vdW-DF2": {"apart": {"C2H2*": "C to 2 Ir (×2)", "CH*": "C to 3 Ir"}, "along_the_path": {"before": {"eV_against_the_top_on_the_structures_mesh": -0.23, "parting_C1–C3_Å": 2.1, "bonded": "C to 3 Ir (×2)"}, "top": {"eV_against_the_top_on_the_structures_mesh": 0.0, "parting_C1–C3_Å": 2.23, "bonded": "C to 3 Ir; C to 2 Ir"}, "after": {"eV_against_the_top_on_the_structures_mesh": -1.23, "parting_C1–C3_Å": 2.73, "bonded": "C to 3 Ir (×2)"}}, "at_the_top": {"bonds_to_the_slab_Å": {"C1–Ir(s)": [1.97, 2.03, 2.08], "C3–Ir(s)": [1.91, 1.98]}, "own_bonds_Å": {"C1–H2": 1.1, "C3–H4": 1.1}, "bader_charge_e": -0.51, "bader_charges_e": {"C1": -0.35, "H2": 0.06, "C3": -0.29, "H4": 0.07}, "work_function_eV": {"the_layer_alone": 4.19, "with_it": 3.79}, "wavenumbers_cm-1": "268i 374 512 588 647 684 718 785 917 935 3006 3010", "to_the_nearest_spectators_Å": ["C3–C(l) 2.87", "C1–C(l) 2.97", "C3–C(l) 3.64"], "structure_Å": "C1 0.00 0.00 1.19; H2 0.03 -0.04 2.29; C3 -2.13 0.63 1.25; H4 -2.10 0.68 2.35; Ir(s) -1.51 -0.75 -0.03; Ir(s) 1.22 -0.78 -0.13; Ir(s) -0.20 1.57 -0.07; Ir(s) -2.96 1.65 -0.13; C(l) -4.35 2.44 1.13; C(l) 2.54 -1.55 1.20; C(l) -5.73 0.05 1.16"}}, "notes": ["On the clean face, the C–C distance is already 2.19 Å in the minimum before the saddle, which is past what counts as a bond."], "doubts": ["The barrier to getting through the layer from the gas has no estimate here, and may be what limits this step."], "run_times": ["a search for a fragment's layers with the learned potential PET-MAD (136 atoms): 1,180 s on 16 vCPUs (AMD EPYC).", "anneals by molecular dynamics, and relaxations with a learned potential, and not DFT (112 atoms): 98 s on one shared H100.", "relaxations with a learned potential, and not DFT (112 atoms): 1 s on one shared H100.", "rev-vdW-DF2 relaxation of a slab in our DFT code, 4 runs (112 atoms): 75 to 135 s each on 16 vCPUs (AMD EPYC).", "rev-vdW-DF2 single point on a slab in our DFT code, with a search for lower electronic states, 3 runs (112 to 116 atoms): 88 to 605 s each on 16 vCPUs (AMD EPYC, Intel Xeon).", "a search for a fragment's poses with the learned potential PET-MAD (100 atoms): 113 s on 16 vCPUs (AMD EPYC).", "a search for a step's saddles with the learned potential PET-MAD, 3 runs (100 to 116 atoms): 449 to 1,506 s each on 16 vCPUs (AMD EPYC, Intel Xeon).", "a search for a fragment's poses among spectators with the learned potential PET-MAD (116 atoms): 282 s on 16 vCPUs (AMD EPYC).", "rev-vdW-DF2 search for a saddle and its ends in our DFT code, with the learned potential PET-MAD choosing the steps, 2 runs (116 atoms): 1,274 to 1,362 s each on 16 vCPUs (AMD EPYC, Intel Xeon).", "r²SCAN+rVV10 single point on a slab in our DFT code, with a search for lower electronic states, 2 runs (112 to 116 atoms): 234 to 294 s each on 16 vCPUs (AMD EPYC).", "optB88-vdW single point on a slab in our DFT code, with a search for lower electronic states, 2 runs (112 to 116 atoms): 85 to 99 s each on 16 vCPUs (AMD EPYC).", "RPBE single point on a slab in our DFT code, with a search for lower electronic states, 2 runs (112 to 116 atoms): 56 to 76 s each on 16 vCPUs (AMD EPYC).", "rev-vdW-DF2 force constants of an adsorbate by finite differences in our DFT code (116 atoms): 512 s on 16 vCPUs (AMD EPYC)."]}